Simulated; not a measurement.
{"formula": "FeCo2", "space_group": "P-3m1", "property": "plasma frequency and Fermi velocity", "method": {"name": "r²SCAN", "program": "The DFT code and BoltzTraP2 26.3.1", "known_error": "In our tests on 28 metals, its plasma frequencies missed the measured ones by 13% in the median and were mostly too high, most of all in the magnets Fe and FeSn, at 1.7 and 2.6 times the measured."}, "notes": ["BoltzTraP2 interpolated the bands from 885 irreducible k-points. The sums over the Fermi surface are at 300 K, without spin–orbit coupling. The plasma frequency is Drude's, unscreened. All electrons are taken to have one mean free path λ, which isn't calculated. Correlations that make electrons heavier are left out.", "These are the figures of the magnetic order that is given, and can change much with that order.", "The remaining notes are on the crystal's structure and ground state.", "r²SCAN puts the magnetic metals Cr, Fe and Co too low in energy beside many of their compounds, so one that has been made can seem unstable, most of all where that element is among its competing phases.", "r²SCAN can give a metal moments that are too large, or that the real one lacks, and can choose the wrong order."], "caution": "The crystal's structure or ground state is in some doubt; see the notes after the results.", "structure": {"cell": {"a": 3.992, "c": 4.891}, "sites": [["Fe", "2d", "1/3", "2/3", 0.1689], ["Co", "1a", 0, 0, 0], ["Co", "1b", 0, 0, 0.5], ["Co", "2d", "1/3", "2/3", 0.6682]], "relaxed_in": "r²SCAN", "starting_structure": "a calculated one from the Alexandria database"}, "values": {"plasma_frequency_eV": 7.18, "rms_fermi_velocity_1e5_m_per_s": 5.29, "resistivity_times_mean_free_path_1e-16_ohm_m2": 7.02, "lowest_plasma_frequency_eV": 7.17, "highest_plasma_frequency_eV": 7.2, "resistivity_times_mean_free_path_along_best_axis_1e-16_ohm_m2": 6.94, "resistivity_times_mean_free_path_along_worst_axis_1e-16_ohm_m2": 7.18, "spin_polarisation_of_current_percent": 61}, "ground_state": {"method": "r²SCAN", "program": "dft", "energy_above_hull_meV_per_atom": 22, "magnetic_order": "ferromagnetic"}, "notes_on_the_results": {"notes": ["The plasma frequency is 7.17 eV in the ab plane and 7.20 along c, with a root mean square of 7.18.", "The resistivity times λ is 6.94 × 10⁻¹⁶ Ω m² in the ab plane and 7.18 along c, with a harmonic mean of 7.02.", "The mean plasma frequency is 6.45 eV for the majority spin and 3.17 eV for the minority spin, which add in squares. In these sums the two spins have 0.13 and 0.67 states per eV and atom, with root-mean-square velocities of 11.9 and 2.54 × 10⁵ m/s. With one relaxation time, the current's spin polarisation is 61%, in favour of the majority spin.", "The remaining notes are on the crystal's structure and ground state.", "Another structure of this formula, one from Alexandria in space group P4/mmm, lies 10 meV per atom below the crystal."]}, "run_times": {"this_property": ["r²SCAN single point with band energies, 6 runs (6 atoms, 1,470 k-points, spin-polarised): from 12 s (bands at 131 k-points) to 20 s (bands at 394 k-points) on 16 vCPUs (AMD EPYC), summing to 1.7 min.", "BoltzTraP2, band interpolation and Boltzmann transport, 3 runs (6 atoms, 11 bands): from 18 s (131 irreducible k-points) to 26 s (885 irreducible k-points) on 4 vCPUs (AMD EPYC), summing to 64 s.", "Together these used 31 vCPU-minutes."]}}